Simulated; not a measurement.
{"material": "amorphous As₃₅Se₆₅", "family": "selector and phase-change alloys", "design": {"base": "As", "second": "Se", "second_percent": 65, "third": null, "third_percent": 0, "fourth": null, "fourth_percent": 0}, "nominal_atomic_percent": {"As": 35.0, "Se": 65.0}, "method": "One cell of this glass, which learned potentials quenched from the melt and DFT then relaxed. One cell's values scatter about the glass's. The melts were cooled under a load, which was chosen to bring six trial glasses near their measured densities. So fast a quench leaves more disorder than a real glass has, and the composition may really crystallise or unmix. VASP then calculated the cells in r²SCAN+rVV10 at one k-point, without spin. A cell counts as relaxed if no force is over 0.15 eV/Å. A learned potential proposes how the ions follow a strain or a field, and directions in which it slides are pinned. That can leave one cell's modulus a fifth too high. The moduli are Voigt's averages, an upper bound. Neighbours are counted within 0.4 Å of the sum of their covalent radii but not across four-membered rings, and their means are over the atoms. The mean bond length averages each kind of bond's median. The formation energy is from the elements' crystals and molecules, whose runs had their own cutoff and k-meshes, with no correction. The electrons' responses are plain r²SCAN's. The spectrum is of independent electrons on a finer mesh, with the empty bands raised by HSE06's shift. Tauc's line is fitted where α is 100,000 to 400,000 per cm. The index is at 1550 nm, from that spectrum alone. The index leaves out the defects' absorption, below the Tauc gap or under 0.25 eV in r²SCAN. A nearly gapless cell's index can be a fifth from the others'.", "check_against_measurements": {"summary": "Against measurements on chalcogenide films and glasses, this method's mean error, and its root-mean-square error in a change, were: density 3% low and 4% (32 cases, and 1 with no value); Young's modulus 14% low and 20% (32 cases); index 7% high and 11% (18 cases); dielectric constant κ 4% high and 24% (8 cases, and 2 with no value); Tauc gap 22% low and 29% (27 cases). Over amorphous materials of all sorts, they were 1% high and 2% for 50 bond lengths, and 1% high and 13% for 53 coordination numbers. Between like materials the Tauc gap did no better than predicting no change. There were too few cases to judge dielectric constant κ. No formation energy or thermal conductivity was compared.", "properties": {"density": {"bar": "met", "least_change_taken_as_resolved": "10%"}, "Young's modulus": {"bar": "missed, with an error in a change of 20%, against a bar of 13% and 44% for predicting no change", "least_change_taken_as_resolved": "22%"}, "refractive index": {"bar": "missed, with an error in a change of 11%, against a bar of 3.5% and 22% for predicting no change", "least_change_taken_as_resolved": "13%"}, "mean bond length": {"bar": "missed, with an error in a change of 2.7% among films, against a bar of 2% and 22% for predicting no change", "least_change_taken_as_resolved": "4%"}, "mean coordination number": {"bar": "missed, with an error in a change of 13% (15% among films), against a bar of 10% and 69% for predicting no change", "least_change_taken_as_resolved": "17%"}}, "failed": {"Tauc gap, between like materials": "an error in a change of 29%, against a bar of 9% and 24% for predicting no change"}}, "atoms_in_the_cell": {"As": 34, "Se": 64}, "density_g_per_cm3": 4.34, "youngs_modulus_gpa": 14.15, "mean_coordination": 2.347, "mean_bond_length_angstrom": 2.416, "formation_energy_ev_per_atom": -0.033, "static_dielectric_constant": 9.385, "refractive_index": 2.746, "tauc_gap_ev": 1.672, "bulk_modulus_gpa": 11.071, "shear_modulus_gpa": 5.497, "electronic_dielectric_constant": 7.186, "hse06_gap_between_levels_at_gamma_ev": 1.999, "failures": [], "structure_from_the_learned_potential": {"cubic_cell_side_angstrom": 14.243, "positions_angstrom": {"As": [[8.896, 10.633, 8.191], [0.339, 1.096, 6.583], [6.055, 3.713, 5.022], [11.316, 3.365, 11.773], [4.226, 13.082, 14.072], [7.776, 13.269, 14.096], [8.865, 7.667, 13.732], [11.844, 3.611, 5.046], [13.679, 1.881, 14.149], [9.409, 11.391, 2.179], [12.097, 11.264, 9.651], [0.445, 13.108, 9.486], [4.908, 5.628, 2.029], [2.286, 13.042, 4.47], [1.666, 10.841, 11.542], [13.768, 8.445, 11.568], [10.246, 1.026, 2.763], [5.159, 4.242, 8.453], [4.412, 12.507, 8.891], [0.143, 7.156, 0.741], [8.753, 3.411, 9.171], [13.852, 0.108, 2.845], [2.278, 6.123, 8.368], [3.088, 9.659, 3.139], [10.316, 6.197, 7.209], [7.86, 14.05, 9.356], [6.491, 12.885, 6.157], [11.341, 14.168, 8.064], [6.695, 5.284, 11.729], [11.814, 7.011, 12.073], [6.63, 14.076, 2.706], [4.334, 7.079, 5.17], [2.012, 3.732, 1.173], [11.404, 12.944, 13.882]], "Se": [[1.377, 10.343, 13.931], [8.882, 4.206, 6.914], [5.344, 0.283, 4.722], [0.419, 3.51, 6.796], [14.097, 4.908, 1.483], [13.097, 5.008, 11.794], [2.174, 12.638, 7.888], [3.728, 11.952, 2.833], [12.852, 10.541, 12.236], [3.505, 8.217, 12.097], [13.594, 8.367, 9.126], [7.531, 8.671, 7.968], [7.358, 11.697, 9.762], [7.008, 0.541, 12.327], [2.98, 6.297, 3.309], [0.081, 13.862, 0.439], [10.84, 13.205, 10.323], [1.854, 9.692, 5.22], [8.999, 7.97, 6.27], [2.077, 5.049, 10.524], [9.351, 11.767, 13.12], [6.802, 7.539, 12.517], [4.626, 6.566, 8.702], [12.451, 0.866, 5.554], [3.306, 8.987, 0.068], [0.255, 8.007, 4.676], [11.335, 6.176, 5.081], [9.585, 12.162, 4.454], [8.681, 5.514, 10.397], [5.001, 0.724, 1.138], [12.806, 1.446, 11.953], [4.759, 14.15, 11.95], [4.041, 10.346, 11.239], [14.187, 4.05, 4.565], [10.385, 9.537, 9.725], [11.721, 11.839, 1.759], [9.512, 9.016, 2.677], [11.067, 3.314, 2.759], [4.749, 11.344, 6.785], [1.786, 0.957, 3.473], [12.128, 12.102, 7.207], [1.707, 13.275, 11.573], [7.976, 1.861, 2.731], [5.222, 9.022, 4.023], [5.552, 0.425, 8.512], [4.921, 3.369, 2.91], [7.414, 4.184, 13.751], [4.052, 3.705, 6.382], [14.202, 1.17, 9.014], [3.59, 5.14, 0.055], [3.432, 3.243, 9.878], [10.493, 0.873, 0.328], [8.975, 0.033, 7.218], [1.7, 8.419, 8.819], [12.043, 7.455, 0.204], [1.613, 2.608, 13.359], [6.493, 6.078, 4.858], [9.39, 5.348, 14.211], [7.483, 11.143, 4.812], [7.653, 8.34, 1.445], [6.092, 11.587, 14.099], [0.135, 12.195, 3.739], [13.555, 8.569, 2.64], [11.136, 3.067, 9.368]]}}, "structure_relaxed_by_dft": {"cubic_cell_side_angstrom": 14.274, "positions_angstrom": {"As": [[8.65, 10.724, 8.399], [0.729, 1.771, 7.052], [6.088, 3.559, 4.923], [11.254, 3.401, 12.082], [4.607, 13.166, 13.605], [8.126, 13.078, 14.269], [8.906, 7.811, 13.977], [11.374, 3.59, 4.974], [13.789, 1.84, 14.178], [9.589, 11.296, 2.349], [11.913, 11.029, 9.677], [0.431, 13.283, 9.468], [4.974, 5.583, 2.065], [2.579, 12.889, 4.3], [1.85, 10.956, 11.301], [13.865, 8.326, 11.422], [10.299, 0.804, 2.761], [5.097, 4.062, 8.44], [4.082, 12.658, 8.66], [0.175, 7.235, 0.89], [8.475, 3.64, 9.656], [14.154, 0.094, 2.809], [2.354, 6.073, 8.121], [3.187, 9.522, 3.112], [9.975, 6.156, 7.114], [7.439, 14.219, 9.359], [6.441, 12.808, 6.117], [11.174, 0.236, 8.368], [6.57, 5.448, 12.135], [11.86, 7.054, 12.155], [6.639, 13.878, 2.62], [4.459, 6.967, 5.192], [2.014, 3.705, 1.066], [11.668, 12.78, 14.039]], "Se": [[1.619, 10.548, 13.716], [8.402, 4.301, 7.344], [5.362, 0.178, 4.605], [14.029, 4.01, 7.223], [14.217, 4.974, 1.623], [13.078, 4.996, 12.04], [1.94, 12.995, 7.59], [3.824, 11.776, 2.503], [12.891, 10.54, 11.845], [3.543, 8.178, 11.863], [13.594, 8.007, 9.055], [7.292, 8.762, 8.079], [7.153, 11.863, 9.927], [7.741, 0.684, 12.749], [3.039, 6.207, 3.371], [0.318, 13.908, 0.422], [10.929, 13.144, 10.365], [1.946, 9.766, 5.187], [8.683, 8.092, 6.337], [1.838, 4.952, 10.203], [9.697, 11.59, 13.225], [6.729, 7.707, 12.925], [4.7, 6.394, 8.773], [13.099, 0.815, 5.741], [3.428, 9.058, 14.031], [0.408, 7.964, 4.778], [10.294, 5.755, 4.757], [9.581, 12.231, 4.569], [8.477, 5.791, 10.72], [5.038, 0.529, 1.056], [12.698, 1.438, 12.061], [5.63, 0.221, 11.824], [4.144, 10.244, 10.883], [13.726, 4.24, 4.897], [10.053, 9.554, 9.994], [11.912, 11.767, 1.943], [9.719, 8.947, 2.926], [11.197, 3.072, 2.628], [4.7, 11.277, 6.754], [2.09, 0.83, 3.482], [12.515, 13.123, 6.875], [2.019, 13.372, 11.313], [8.045, 1.624, 2.617], [5.321, 8.96, 4.075], [5.319, 0.45, 8.13], [4.986, 3.264, 2.793], [7.456, 4.37, 14.109], [4.073, 3.693, 6.276], [14.177, 1.372, 9.266], [3.615, 5.152, 0.069], [3.072, 3.093, 9.508], [10.617, 0.665, 0.344], [8.886, 14.27, 7.387], [1.597, 8.35, 8.557], [12.144, 7.708, 0.197], [1.536, 2.73, 13.199], [6.565, 5.918, 4.649], [9.494, 5.479, 0.062], [7.485, 11.088, 4.773], [7.789, 8.35, 1.745], [6.318, 11.547, 13.825], [0.329, 12.168, 3.668], [13.528, 8.48, 2.845], [10.85, 3.214, 9.696]]}}, "run_times": ["melt and quench on a learned NEP in LAMMPS, and an anneal on PET-MAD-S 1.6, 6 runs (97 to 102 atoms): 726 to 1,406 s each on 4 vCPUs (AMD EPYC, Intel Xeon).", "r²SCAN+rVV10 relaxation in VASP, 6 runs (97 to 102 atoms): 519 to 3,301 s each on 16 vCPUs (AMD EPYC, Intel Xeon).", "r²SCAN response to a field in VASP, with no result, 2 runs: 69 to 143 s each on 16 vCPUs (AMD EPYC).", "r²SCAN+rVV10 elastic constants in VASP, 6 runs (97 to 102 atoms): 604 to 1,241 s each on 16 vCPUs (AMD EPYC, Intel Xeon).", "HSE06 levels in VASP, 4 runs (97 to 102 atoms): 183 to 275 s each on 16 vCPUs (AMD EPYC, Intel Xeon).", "r²SCAN optical spectrum in VASP, 4 runs (97 to 102 atoms): 538 to 1,043 s each on 16 vCPUs (AMD EPYC, Intel Xeon).", "r²SCAN response to a field in VASP, 2 runs (98 atoms): 1,313 to 2,313 s each on 16 vCPUs (AMD EPYC, Intel Xeon).", "r²SCAN+rVV10 force constants in VASP, 2 runs (98 atoms): 422 to 572 s each on 16 vCPUs (AMD EPYC, Intel Xeon)."]}